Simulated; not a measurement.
{"formula": "C3H10ClNO3", "space_group": "P2_12_12_1", "property": "orbital make-up of the electronic states", "method": {"name": "r²SCAN+rVV10, with Löwdin's projections of the states", "program": "our DFT code", "known_error": "In our tests on 61 crystals, our DFT code and VASP agreed within 0.05 eV on a centre and 1 point on a share nine times in ten, but another choice of orbitals often changes a share by 10 to 60% of itself, and typically moves a centre by 0.1 eV, or by 0.3 for an early metal's d and 0.7 for a metal's p."}, "notes": ["Our DFT code projects the states on free atoms' orbitals, made orthogonal by Löwdin's method, and our own script averages over energy, so counts and shares are approximate.", "A shell's centre is the mean energy of the middle 80% of its filled states, over all its element's atoms, and its marks are the means around their 10% and 90% points. Its count includes its share of the bonds, so a formally empty shell has one too.", "What a shell has below the lowest energy that is counted, as in the 2s bands of N, O and F, is left out, so its count can be short.", "Energies are from the valence-band top, and states are counted down to −12 eV. A shell may have gaps between its marks, so its centre is a mean and needn't be a level. Weight in a distant band can pull a mark far out, and the centre too.", "The shares of the highest filled and the lowest empty state are means over any states that are degenerate with them. Those within 0.3 eV can differ, since a flatter band nearby can outweigh that state.", "The rest of the states lies in shells that aren't named, such as most elements' outer s, or in no orbital, as between the atoms.", "The remaining notes are on the crystal's structure and ground state.", "In a crystal of molecules, the gap in r²SCAN+rVV10 was typically 35 to 45% narrower than by G₀W₀ in our tests."], "structure": {"cell": {"a": 6.146, "b": 9.753, "c": 11.624}, "sites": [["C", "4a", 0.1263, 0.0215, 0.0157], ["C", "4a", 0.183, 0.0035, 0.4355], ["C", "4a", 0.1954, 0.1012, 0.1221], ["H", "4a", 0.0248, 0.4073, 0.1551], ["H", "4a", 0.0235, 0.3339, 0.5237], ["H", "4a", 0.0017, 0.0776, 0.9678], ["H", "4a", 0.028, 0.2139, 0.6952], ["H", "4a", 0.091, 0.3985, 0.3938], ["H", "4a", 0.0561, 0.1198, 0.178], ["H", "4a", 0.1518, 0.8253, 0.0874], ["H", "4a", 0.1684, 0.3494, 0.6987], ["H", "4a", 0.181, 0.9552, 0.6704], ["H", "4a", 0.2366, 0.8003, 0.5969], ["O", "4a", 0.1061, 0.8873, 0.393], ["O", "4a", 0.11, 0.1165, 0.4154], ["O", "4a", 0.1353, 0.2681, 0.6528], ["N", "4a", 0.0347, 0.8863, 0.048], ["Cl", "4a", 0.1987, 0.5616, 0.7486]], "relaxed_in": "r²SCAN+rVV10", "starting_structure": "a measured one from the Crystallography Open Database"}, "values": {"filled_shells": {"C 2p": {"electrons_per_atom": 2.6, "centre_eV": -4.43, "lower_mark_eV": -8.6, "upper_mark_eV": -2.2}, "H 1s": {"electrons_per_atom": 0.5, "centre_eV": -5.37, "lower_mark_eV": -9.4, "upper_mark_eV": -2.4}, "O 2p": {"electrons_per_atom": 4.8, "centre_eV": -3.4, "lower_mark_eV": -7.5, "upper_mark_eV": -0.5}, "N 2p": {"electrons_per_atom": 3.9, "centre_eV": -6.47, "lower_mark_eV": -8.3, "upper_mark_eV": -2.8}, "Cl 3p": {"electrons_per_atom": 5.6, "centre_eV": -0.46, "lower_mark_eV": -1.5, "upper_mark_eV": -0.2}}, "shares_within_0.3_eV_of_the_valence_band_top_percent": {"O 2p": 56, "Cl 3p": 28, "C 2p": 11, "H 1s": 3, "N 2p": 1, "the rest": 2}, "shares_within_0.3_eV_of_the_conduction_band_bottom_percent": {"C 2p": 50, "O 2p": 33, "H 1s": 8, "the rest": 9}, "shares_of_the_highest_filled_state_percent": {"O 2p": 54, "Cl 3p": 27, "C 2p": 13, "H 1s": 3, "N 2p": 1, "the rest": 2}, "shares_of_the_lowest_empty_state_percent": {"C 2p": 36, "O 2p": 24, "H 1s": 22, "the rest": 18}}, "ground_state": {"method": "r²SCAN+rVV10", "program": "our DFT code", "energy_above_hull_meV_per_atom": 99, "magnetic_order": "none"}, "run_times": {"this_property": ["Our DFT code, r²SCAN+rVV10 single point with density of states (72 atoms, 36 k-points, 270-point k-mesh for the density of states): 3.9 min on 16 vCPUs (Intel Xeon)."]}}